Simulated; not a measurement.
{"formula": "SrSiN2", "space_group": "P2_1/c", "property": "band gap", "method": {"name": "HSE06, without phonons or spin–orbit coupling, but for the values that name the coupling", "program": "dft"}, "notes": ["Coordinates of k are in the reciprocal axes of the conventional cell."], "structure": {"cell": {"a": 5.994, "b": 7.274, "c": 5.509, "beta": 113.49}, "sites": [["Sr", "4e", 0.1617, 0.0707, 0.3241], ["Si", "4e", 0.3926, 0.6413, 0.4343], ["N", "4e", 0.282, 0.7274, 0.1188], ["N", "4e", 0.2932, 0.0899, 0.9162]], "relaxed_in": "r²SCAN", "starting_structure": "a measured one from the Crystallography Open Database"}, "values": {"band_gap_eV": 4.08, "gap_type": "indirect", "valence_top_at": "zone-boundary point k = (0.5, 0, 0)", "conduction_bottom_at": "Γ", "least_direct_gap_eV": 4.22, "least_direct_gap_at": "Γ", "band_gap_with_spin_orbit_eV": 4.08}, "measured": ["The measured optical gap is about 4.2 eV, at an unstated temperature, taken here to be of the form with space group P2_1/c (Duan et al., Chemistry of Materials, 2008).", "A measured optical gap includes the effect of vibrations, which usually narrow it, by as much as 1 eV in the widest gaps. The exciton's binding lowers it too, and only some calculations include that. It can lie above a calculated one where the gap is indirect or forbidden, or where it is read from a Tauc plot, which depends on the kind of transition that is assumed."], "ground_state": {"method": "r²SCAN", "program": "dft", "energy_above_hull_meV_per_atom": 0, "band_gap_eV": 3.4, "magnetic_order": "none"}, "notes_on_the_results": {"notes": ["Spin–orbit coupling doesn't change the gap in r²SCAN on this structure, and so is taken not to change HSE06's."], "on_the_method": {"known_error": "In our tests on crystals other than halides to which it gave 4 to 6 eV, HSE06 missed 14 measured band gaps by 0.4 eV on average, nearly always too narrow, and 28 edges of absorption by as much, either way."}}, "run_times": {"this_property": ["HSE06 single point with band energies (16 atoms, 24 k-points, bands at 3 k-points): 48 s on 16 vCPUs (AMD EPYC).", "r²SCAN+SOC single point with band energies (16 atoms, 48 k-points, with a search for the band edges): 4.3 min on 16 vCPUs (AMD EPYC).", "Together these used 82 vCPU-minutes.", "Of these, the runs added for a study of the band edges with spin–orbit coupling used 70 vCPU-minutes."]}}